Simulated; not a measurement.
{"formula": "LiGaCr4Se8", "space_group": "F-43m", "property": "electric field gradients and quadrupole couplings", "method": {"name": "r²SCAN", "program": "dft", "known_error": "In our tests on 74 crystals, none a known magnet or with a U, 83 quadrupole couplings lay typically 10% from the measured ones, but small ones can be far off, and in four salts with nearly degenerate d orbitals Fe's Mössbauer splittings were mostly 1.6 to 3 times too large."}, "notes": ["The gradients are for atoms at rest. Vzz is the tensor's principal value of largest size. A coupling is the size of eQVzz/h, for the isotope's tabulated quadrupole moment Q (Stone, IAEA, INDC(NDS)-0833, 2021). A site's number counts its element's sites in the structure's order.", "The gradients are those of the magnetic state, whose order, uneven filling of the orbitals or slight distortion can give a site a gradient or an asymmetry that the structure's symmetry forbids. Where it makes a site's atoms differ, the largest is given. An NQR line leaves out the hyperfine field of that order, which would split it.", "The remaining notes are on the crystal's structure and ground state.", "r²SCAN can choose the wrong magnetic order, or give one to a crystal that really has none."], "caution": "The crystal's structure or ground state is in some doubt; see the notes after the results.", "structure": {"cell": {"a": 10.572}, "sites": [["Li", "4a", 0, 0, 0], ["Ga", "4c", 0.25, 0.25, 0.25], ["Cr", "16e", 0.6295, 0.6295, 0.6295], ["Se", "16e", 0.3839, 0.3839, 0.3839], ["Se", "16e", 0.8646, 0.8646, 0.8646]], "relaxed_in": "r²SCAN", "starting_structure": "a calculated one, made by putting other elements into a structure from the Materials Project or the Crystallography Open Database and relaxing it with the learned potential PET-OMat"}, "values": {"sites": {"Li": {"Vzz_1e21_V_per_m2": 0.0}, "Ga": {"Vzz_1e21_V_per_m2": 0.0}, "Cr": {"Vzz_1e21_V_per_m2": -0.93, "asymmetry": 0.0, "Vzz_axis": "along ⟨111⟩", "isotope": "53Cr", "quadrupole_coupling_size_MHz": 3.37, "highest_NQR_line_MHz": 1.69}, "Se1": {"Vzz_1e21_V_per_m2": 19.3, "asymmetry": 0.0}, "Se2": {"Vzz_1e21_V_per_m2": -4.52, "asymmetry": 0.0}}}, "ground_state": {"method": "r²SCAN", "program": "dft", "energy_above_hull_meV_per_atom": 0, "magnetic_order": "ferromagnetic"}, "notes_on_the_results": {"notes": ["Among the atoms of Cr, Vzz lies along 4 different directions.", "By Löwdin's projections, Cr's d orbitals hold 4.72 electrons, and dxy + dx²−y² − (dxz + dyz)/2 − dz² is −0.02, with z along the axis of Vzz. These counts move charge from anions to cations, so they compare only between sites with like neighbours, and to about 0.03 electron. A positive imbalance makes Vzz more positive, but uneven p orbitals, which aren't counted, often outweigh it.", "The remaining notes are on the crystal's structure and ground state.", "The gap depends on the magnetic order: on the k-points of the final runs in r²SCAN, an order with opposed spins at +2.0 meV per Cr has a gap about 0.6 eV wider than the given order's.", "Without a U, the gap in r²SCAN of a compound with moments on an open d shell can be several times too narrow."]}, "run_times": {"this_property": ["r²SCAN single point with electric field gradients (14 atoms, 128 k-points, spin-polarised): 88 s on 4 vCPUs (Intel Xeon).", "r²SCAN single point (14 atoms, 128 k-points, spin-polarised): 1.9 min on 4 vCPUs (Intel Xeon).", "Together these used 13 vCPU-minutes."]}}